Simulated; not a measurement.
{"formula": "BaMnPuO6", "space_group": "P-31c", "property": "electric field gradients and quadrupole couplings", "method": {"name": "r²SCAN+U (U = 1.7 eV on Mn and 1 eV on Pu)", "program": "dft", "known_error": "In our tests on 74 crystals, none a known magnet or with a U, 83 quadrupole couplings lay typically 10% from the measured ones, but small ones can be far off, and in four salts with nearly degenerate d orbitals Fe's Mössbauer splittings were mostly 1.6 to 3 times too large."}, "notes": ["The gradients are for atoms at rest. Vzz is the tensor's principal value of largest size. A coupling is the size of eQVzz/h, for the isotope's tabulated quadrupole moment Q (Stone, IAEA, INDC(NDS)-0833, 2021).", "Spin–orbit coupling is left out, which can move the gradients at and beside Pu. In our tests it moved some heavy elements' by next to nothing, and Bi's in Bi₂Se₃ by over half.", "The remaining notes are on the crystal's structure and ground state.", "In our tests on oxides, the gap in r²SCAN with a U missed measured ones by 0.5 eV on average, and was about as often too wide as too narrow.", "r²SCAN+U can choose the wrong magnetic order, or give one to a crystal that really has none."], "caution": "Some of these results are doubtful; see the notes after them.", "values": {"sites": {"Ba": {"Vzz_1e21_V_per_m2": -12.6, "asymmetry": 0.2, "isotope": "137Ba", "quadrupole_coupling_size_MHz": 71.8, "highest_NQR_line_MHz": 36.1}, "Mn": {"Vzz_1e21_V_per_m2": -1.22, "asymmetry": 0.65, "Vzz_axis": "at 78° to its shortest bond (to O)", "isotope": "55Mn", "quadrupole_coupling_size_MHz": 9.76, "highest_NQR_line_MHz": 2.74}, "Pu": {"Vzz_1e21_V_per_m2": null}, "O": {"Vzz_1e21_V_per_m2": 6.71, "asymmetry": 0.86, "isotope": "17O", "quadrupole_coupling_size_MHz": 4.15, "highest_NQR_line_MHz": 1.12}}}, "structure": {"cell": {"a": 5.306, "c": 11.512}, "sites": [["Ba", "2b", 0, 0, 0], ["Mn", "2c", "1/3", "2/3", 0.25], ["Pu", "2d", "2/3", "1/3", 0.25], ["O", "12i", 0.0212, 0.3872, 0.1559]], "relaxed_in": "r²SCAN+U (U = 1.7 eV on Mn and 1 eV on Pu)", "starting_structure": "a calculated one from the Alexandria database"}, "ground_state": {"method": "r²SCAN+U", "program": "dft", "energy_above_hull_meV_per_atom": 78, "magnetic_order": "ferromagnetic", "kind_of_order_is_decided_in_this_method": false}, "notes_on_the_results": {"notes": ["In 10²¹ V/m², Vzz comes out as +32.5 (asymmetry 0.34) at Pu. That isn't given as a value, since the f shell may be partly filled, and this calculation can't be relied on for which of its orbitals are filled.", "By Löwdin's projections, Mn's d orbitals hold 4.99 electrons, and dxy + dx²−y² − (dxz + dyz)/2 − dz² is −0.01, with z along the axis of Vzz. These counts move charge from anions to cations, so they compare only between sites with like neighbours, and to about 0.03 electron. A positive imbalance makes Vzz more positive, but uneven p orbitals, which aren't counted, often outweigh it.", "The gradients are those of the magnetic state, whose order, uneven filling of the orbitals or slight distortion can give a site a gradient or an asymmetry that the structure's symmetry forbids. Where it makes a site's atoms differ, the largest is given. Vzz runs from −5.64 to +6.71 at O. An NQR line leaves out the hyperfine field of that order, which would split it.", "Where the asymmetry is near 1, Vzz's sign and axis say little.", "The remaining notes are on the crystal's structure and ground state.", "The ground state's moments on plutonium are the spins alone, without the orbital moments that spin–orbit coupling brings. The real moments on plutonium, and their order, may be quite different, or they may vanish.", "The magnetic order is undecided, since the lowest states are too close to rank with confidence.", "An order of the f orbitals strains the crystal by up to 0.3% and shifts atoms by up to 0.05 Å, which is averaged out in the structure that is given.", "The electrons with a U may settle in several states, and this is the lowest that a search found in this cell."]}, "run_times": {"this_property": ["r²SCAN+U single point with electric field gradients (18 atoms, 160 k-points, spin-polarised): 2.4 min on 16 vCPUs (Intel Xeon).", "r²SCAN+U single point (18 atoms, 160 k-points, spin-polarised): 48 s on 16 vCPUs (Intel Xeon).", "Together these used 51 vCPU-minutes."]}}